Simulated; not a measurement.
{"formula": "AgI", "space_group": "P6_3mc", "property": "the elastic constants, and the bulk, shear and Young's moduli", "method": {"name": "small strains, starting from the crystal as relaxed in r²SCAN+D3", "program": "our DFT code", "run_in": "r²SCAN+D3", "as_run": ["Our DFT code strained the relaxed crystal, in r²SCAN+D3."], "in_general": "The cell is strained slightly along each independent direction, its atoms are relaxed, and the elastic constants are read from the stresses, in the ground state's own method and magnetic order. The moduli are Hill's means for a dense polycrystal at 0 K. They say how a perfect crystal gives at first, and nothing of when it yields or breaks. Our DFT code, VASP or ABINIT gives the forces and stresses, and our own scripts fit the constants to them. Outside our DFT code they also relax the atoms, and they correct VASP's stress for its cutoff."}, "notes": ["Our DFT code strained the relaxed crystal, in r²SCAN+D3."], "values": {"bulk_modulus_in_GPa": 31, "shear_modulus_in_GPa": 4, "Young's_modulus_in_GPa": 12}, "structure": {"cell": {"a": 4.611, "c": 7.55}, "sites": [["Ag", "2b", "1/3", "2/3", 0], ["I", "2b", "1/3", "2/3", 0.3742]], "relaxed_in": "r²SCAN+D3", "starting_structure": "a measured one from the Crystallography Open Database"}, "notes_on_the_results": {"notes": ["Elastic constants in GPa (atoms relaxed under strains of about 1%, x along a and y in the plane of a and b): C₁₁ = 36.9, C₁₂ = 29.2, C₁₃ = 27.0, C₃₃ = 42.4, C₄₄ = 3.7.", "A polycrystal, by Hill's mean: bulk modulus 31.3 GPa, shear modulus 4.3 GPa, Young's modulus 12.4 GPa, Poisson's ratio 0.43."]}, "run_times": {"this_calculation": ["Our DFT code, r²SCAN+D3 relaxation in a fixed cell for the elastic constants, 5 runs (4 atoms, 196 k-points): from 6 s (1 step) to 28 s (3 steps) on 4 vCPUs (AMD EPYC), summing to 88 s."]}}